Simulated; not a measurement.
{"formula": "Mg2Al2S5", "space_group": "P-3m1", "property": "point defect", "of": {"defect": "N on S's site", "site": ["S", "2d", "1/3", "2/3", 0.3934]}, "method": {"name": "HSE06 supercell at one k-point, with the atoms held where r²SCAN+rVV10 left them after a search in PBEsol, and corrected for its size", "program": "VASP 6.6.1, with our DFT code for the band gap and the permittivities, and pydefect 0.10.1 for the correction", "known_error": "Only two deep acceptors' levels were checked, which were 0.06 and 0.13 eV deeper than measured; it binds localised holes less deeply than our study in r²SCAN, by up to 2 eV in the widest gaps."}, "notes": ["Only the nearest neighbours are listed, so longer bonds may be left out.", "The remaining notes are on the crystal's structure and ground state.", "The gap in r²SCAN+rVV10 is typically 20 to 30% too narrow, by our tests."], "caution": "Some of these results are doubtful; see the notes after them.", "values": {"host_band_gap_eV": 2.94, "stable_charges": [0, -1], "further_charges_may_be_stable": true, "transition_levels": [{"charges": "0/-1", "above_valence_band_eV": null, "below_conduction_band_eV": null}]}, "structure": {"cell": {"a": 3.683, "c": 15.205}, "sites": [["Mg", "2d", "1/3", "2/3", 0.0992], ["Al", "2d", "1/3", "2/3", 0.6692], ["S", "1a", 0, 0, 0], ["S", "2d", "1/3", "2/3", 0.3934], ["S", "2d", "1/3", "2/3", 0.811]], "relaxed_in": "r²SCAN+rVV10", "starting_structure": "a calculated one, made by putting other elements into a structure from the Materials Project or the Crystallography Open Database and relaxing it with the learned potential PET-OMat"}, "ground_state": {"method": "r²SCAN+rVV10", "program": "our DFT code", "energy_above_hull_meV_per_atom": 29, "magnetic_order": "none"}, "notes_on_the_results": {"notes": ["Charges from +1 to −1 were calculated, in a supercell of 63 atoms whose images lie 9.7 Å apart. There, at one mean-value k-point, away from Γ, VASP relaxed twelve defect structures with PBEsol, and then, with r²SCAN+rVV10, the best at each charge that the defect held. A relaxation stops, often at its first step in the second functional, once it is predicted to gain under 4 meV more in the first or 8 meV in the second, and that gain is counted. One that runs out of steps may have up to 50 meV left. The size correction (after Kumagai and Oba) uses a static permittivity of 6.6 to 9.6 by axis. Of three sites it is on the one that is lowest at a charge of −1, by 0.77 and 2.16 eV in PBEsol. Its other charges were started only there, and on another site its levels may differ.", "VASP then ran HSE06 on two of the defect's structures and on the perfect cell, with the atoms held. Those are the states that were stable in r²SCAN or might become so, and the hybrid hasn't tested any other charge. The valence-band top is the perfect cell's highest level, moved by r²SCAN's step from its k-point to the true top, and the gap of 2.9 eV is HSE06's by our DFT code.", "As the Fermi level rises through the gap, the defect's charge goes from 0 to −1. (0/−1) isn't settled: at a charge of 0, the study in r²SCAN, with self-interaction taken out, traps its hole, and the hybrid binds it less than that study does, and by under 0.6 eV if at all, on a structure from that study. It isn't known whether the defect can turn positive.", "Counting from the valence-band top, the study from r²SCAN+rVV10's energies, in the same gap, has (0/−1) at 0.59 eV. That study's energy at a charge of 0 isn't plain r²SCAN's, whose self-interaction tends to spread a carrier. The trapped hole's energy is taken from its orbital, as calculated in the same structure without that carrier.", "At a charge of −1, it has 3 Al at 1.85 Å, where S had 3 Al at 2.33 Å, and lies 0.5 Å off the site.", "With self-interaction taken out, the study in r²SCAN traps a hole 0.59 eV from the valence-band top, at a charge of 0. Methods can differ by half an eV or more on such a carrier, even on one structure.", "These further numbers aren't settled. A state at a charge of 0 isn't counted, since a carrier is bound less than in r²SCAN with its self-interaction taken out. If it is counted, then by HSE06's own states, at 0 and −1, (0/−1) lies 0.18 eV above the valence-band top.", "No starting structure put a second hole into the first one's distortion, so a state with two may lie lower than any here, which would deepen its level or add one.", "HSE06 often makes so wide a gap too narrow, by a few tenths of an eV or, in the widest, by over 2 eV, so levels may lie further from one edge or both than is given, and one just inside the true gap may be missed."]}, "run_times": {"this_property": ["Our DFT code, r²SCAN single point, 2 runs (9 atoms): 6 s (300 k-points) and 8 s (72 k-points) on 4 vCPUs (AMD EPYC).", "Our DFT code, r²SCAN single point with band energies, 2 runs (9 atoms, 72 k-points): 7 s (bands at 26 k-points) and 11 s (bands at 74 k-points) on 4 vCPUs (AMD EPYC).", "Our DFT code, HSE06 single point with band energies (9 atoms, 72 k-points, bands at 1 k-point): 22 s on 16 vCPUs (AMD EPYC).", "Our DFT code, r²SCAN single point with band energies (9 atoms, 144 k-points, bands at 4 k-points): 6 s on 4 vCPUs (Intel Xeon 6975P-C).", "Our DFT code, r²SCAN DFPT Γ-point phonons, permittivity and Born charges with their ground state (9 atoms, 144 k-points, further k-points of its own for the field's response): 74 s on 4 vCPUs (Intel Xeon 6975P-C).", "pydefect, finite-size charge corrections, 16 runs: 2 to 3 s each on 4 vCPUs, summing to 39 s.", "Its runs, timed or not, include those on the perfect crystal, and the semilocal search for the defect's structures."]}}